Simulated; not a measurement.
{"formula": "Ca8Fe5Al3O20", "space_group": "P1", "property": "refractive index and optical absorption", "method": {"name": "r²SCAN+U by independent particles, moved to HSE06's gap, without excitons, local fields, phonons or spin–orbit coupling", "program": "dft", "known_error": "We have no test on magnets, and in our tests on 54 other crystals with direct gaps over 1.2 eV, it missed the refractive index measured below the gap by 3% on average."}, "notes": ["In a magnet one shift for all transitions is crude, and those within an ion's own shell, which colour many such crystals, are missing.", "The onsets share the error of HSE06's gap. In our tests on 44 magnetic insulators of 3d metals, HSE06 missed the measured gap, mostly an edge of absorption, by 0.7 eV on average, and was usually too wide.", "The remaining notes are on the crystal's structure and ground state.", "In our tests on oxides, the gap in r²SCAN with a U missed measured ones by 0.5 eV on average, and was about as often too wide as too narrow.", "r²SCAN+U can choose the wrong magnetic order, or give one to a crystal that really has none."], "structure": {"cell": {"a": 5.428, "b": 8.341, "c": 10.579, "alpha": 108.48, "beta": 90.01, "gamma": 108.91}, "sites": [["Ca", "1a", 0, 0, 0], ["Ca", "1a", 0.0006, 0.9999, 0.4967], ["Ca", "1a", 0.2901, 0.5787, 0.1437], ["Ca", "1a", 0.2916, 0.5797, 0.6435], ["Ca", "1a", 0.5425, 0.9992, 0.7483], ["Ca", "1a", 0.5445, 1.0004, 0.2492], ["Ca", "1a", 0.8333, 0.5791, 0.3905], ["Ca", "1a", 0.8347, 0.5789, 0.8957], ["Fe", "1a", 0.231, 0.2893, 0.2971], ["Fe", "1a", 0.2341, 0.2934, 0.799], ["Fe", "1a", 0.6006, 0.2864, 0.5463], ["Fe", "1a", 0.603, 0.2889, 0.048], ["Fe", "1a", 0.917, 0.7891, 0.7001], ["Al", "1a", 0.4168, 0.789, 0.4457], ["Al", "1a", 0.4175, 0.79, 0.9541], ["Al", "1a", 0.9173, 0.7899, 0.1995], ["O", "1a", 0.1749, 0.8104, 0.081], ["O", "1a", 0.1784, 0.8092, 0.328], ["O", "1a", 0.1835, 0.8117, 0.5754], ["O", "1a", 0.19, 0.8136, 0.835], ["O", "1a", 0.225, 0.519, 0.3862], ["O", "1a", 0.2285, 0.521, 0.8941], ["O", "1a", 0.2794, 0.2889, 0.118], ["O", "1a", 0.2795, 0.2896, 0.6185], ["O", "1a", 0.5551, 0.2911, 0.3683], ["O", "1a", 0.5546, 0.2884, 0.8686], ["O", "1a", 0.6064, 0.0571, 0.5207], ["O", "1a", 0.6089, 0.061, 0.0293], ["O", "1a", 0.6453, 0.7665, 0.8233], ["O", "1a", 0.6498, 0.7653, 0.5638], ["O", "1a", 0.6551, 0.7689, 0.3178], ["O", "1a", 0.6605, 0.7703, 0.071], ["O", "1a", 0.8354, 0.5198, 0.139], ["O", "1a", 0.8408, 0.509, 0.6419], ["O", "1a", 0.9937, 0.0694, 0.7802], ["O", "1a", 0.9989, 0.0595, 0.2755]], "relaxed_in": "r²SCAN+U (U = 2.5 eV on Fe)", "starting_structure": "a calculated one from the Materials Project"}, "values": {"refractive_index_at_long_wavelengths": 1.92, "electronic_permittivity": 3.7, "refractive_index_at_589_nm": 1.97, "refractive_index_at_589_nm_by_polarisation": {"along a": 1.93, "along c": 1.94, "perpendicular to the ac plane": 2.04}, "birefringence_at_long_wavelengths": 0.095, "birefringence_at_589_nm": 0.11, "abbe_number": 25, "onset_of_direct_absorption_at_1_per_μm_eV": 4.08, "onset_above_band_gap_eV": 0.48, "onset_of_direct_absorption_at_10_per_μm_eV": 4.46, "direct_absorption_at_589_nm_per_μm": 0, "efficiency_of_an_ideal_solar_cell_0.5_μm_thick_by_direct_absorption_percent": 0.1}, "ground_state": {"method": "r²SCAN+U", "program": "dft", "energy_above_hull_meV_per_atom": 13, "magnetic_order": "antiferromagnetic"}, "notes_on_the_results": {"notes": ["Every transition is moved up by 1.13 eV, which makes the least direct gap 3.61 eV, as in HSE06. That is also its band gap, to within 0.02 eV.", "The transition across r²SCAN+U's least direct gap is forbidden or nearly so: its Kane energy 2|p|²/m is under 0.01 eV. The first transition at that point whose mean Kane energy is 1 eV or more lies 1.95 eV higher.", "Direct absorption that is under 1 per μm, but can still matter in a thick piece, begins at the least direct gap of 3.61 eV.", "The polarisations' onsets lie close together: their spread, from where one reaches 1 per μm to where all do, is 0.07 eV.", "Up to 11 eV, the mean ε₂, smoothed by 0.1 eV, has peaks of 3.2 at 5.5 eV and 3.9 at 10.1 eV."]}, "run_times": {"this_property": ["HSE06 single point with band energies (72 atoms, 8 k-points, bands at 2 k-points, spin-polarised): 2.6 min on 32 vCPUs (AMD EPYC).", "r²SCAN+U single point with independent-particle optics (72 atoms, 60 k-points, 612 bands, k·p interpolation between the k-points, spin-polarised): 10 min on 32 vCPUs (AMD EPYC).", "r²SCAN+U single point with independent-particle optics (72 atoms, 60 k-points, 1 k-point for the optics, 227 empty bands, spin-polarised): 23 min on 16 vCPUs (AMD EPYC).", "Together these used 13 vCPU-hours."]}}